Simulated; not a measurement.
{"formula": "Ca2AlVO5", "space_group": "Cm", "property": "spontaneous polarisation and its reversal", "method": {"name": "r²SCAN+U (U = 1 eV on V), by the Berry phase along a path from a relaxed non-polar structure, at 0 K", "program": "The DFT code, with our own scripts for that structure, the path, the branch and the barrier", "known_error": "In our tests on 22 ferroelectric phases, the polarisation at 0 K was typically 28% from the one measured at finite temperature and usually too high, by half or more in all five with barriers under 5 meV per atom. At worst it was 6.6 times the measured one in SrBi₂Ta₂O₉ and 3.5 times in Sn₂P₂S₆, or 1.9 and 2.3 times other published values, which we took up only after seeing those misses. No measurement tests the barrier or the field."}, "notes": ["The polarisation is the change from the reference, a non-polar structure halfway to the reversed crystal, on the one branch that the Berry phase follows over 10 points of a path from there to the crystal, which are interpolated and not relaxed. It is the charge that this route carries, and one that moves other atoms, or turns whole molecules, can give another size or the opposite sign.", "The components add as vectors along the cell's oblique axes, and so aren't projections.", "The shifts of the crystal's sites run from the reference to the crystal, and are measured from the mean of the O atoms.", "References were sought only in the cell of the crystal's magnetic order. An antipolar order that needs a larger cell wasn't tried, and could lie far lower, even below the crystal.", "The remaining notes are on the crystal's structure and ground state.", "In our tests on oxides, the gap in r²SCAN with a U missed measured ones by 0.5 eV on average, and was about as often too wide as too narrow.", "r²SCAN+U can choose the wrong magnetic order, or give one to a crystal that really has none.", "With a U, an order of the d orbitals can distort a crystal far more than it really does."], "caution": "Some of these results are doubtful; see the notes after them.", "structure": {"cell": {"a": 7.719, "b": 14.328, "c": 5.347, "beta": 133.24}, "sites": [["Ca", "4b", 0, 0.1401, 0], ["Ca", "4b", 0.0642, 0.3597, 0.0596], ["Al", "2a", 0.1082, 0, 0.5714], ["Al", "2a", 0.4564, 0, 0.418], ["V", "4b", 0.0321, 0.25, 0.5405], ["O", "2a", 0.1805, 0, 0.3136], ["O", "2a", 0.3828, 0, 0.0157], ["O", "4b", 0.1033, 0.3961, 0.6323], ["O", "4b", 0.2798, 0.2351, 0.536], ["O", "4b", 0.2844, 0.2343, 0.0403], ["O", "4b", 0.4603, 0.3959, 0.4878]], "relaxed_in": "r²SCAN+U (U = 1 eV on V)", "starting_structure": "a calculated one from the Materials Project"}, "values": {"spontaneous_polarisation_μC_per_cm2": 39.2, "switching_barrier_upper_bound_meV_per_atom": 112, "polar_well_depth_upper_bound_meV_per_atom": null, "ideal_switching_field_upper_bound_MV_per_cm": null, "its_components_along_the_axes_μC_per_cm2": {"a": 0.2, "c": -39.1}, "quanta_between_branches_μC_per_cm2": {"a": 57.4, "c": 39.8}, "shifts_along_the_polarisation_Å": {"Ca1": 0.04, "Ca2": 0.41, "Al1": 0.0, "Al2": 0.83, "V": 0.17, "O1": -0.01, "O2": -0.99, "O3": -0.16, "O4": 0.18, "O5": 0.18, "O6": 0.29}, "reference_band_gap_eV": 1.16, "reference_energy_above_the_crystal_meV_per_atom": null, "reference_structure": {"space_group": "C2/m", "cell": {"a": 7.655, "b": 14.277, "c": 5.528, "beta": 133.56}, "sites": [["Ca", "8j", 0.2138, 0.1414, 0.4313], ["Al", "4i", 0.3259, 0, 0.9987], ["V", "4e", 0.25, 0.25, 0], ["O", "4g", 0, 0.268, 0], ["O", "4h", 0, 0.2515, 0.5], ["O", "4i", 0.3457, 0, 0.6879], ["O", "8j", 0.2039, 0.1034, 0.9949]]}}, "ground_state": {"method": "r²SCAN+U", "program": "dft", "energy_above_hull_meV_per_atom": 0, "magnetic_order": "antiferromagnetic"}, "notes_on_the_results": {"notes": ["Relaxed with its symmetry held, the reference came out 23.2 meV per atom above the crystal. It is given with its own axes, origin and order of sites.", "The path has a hump, 45% of the way from the crystal to the reference. It may be far smaller or absent on a better path, and another route could be easier. Without the hump, the barrier would be the reference's own height.", "The ideal field, which is too unsure to be given as a value, came out as at most 134 MV/cm, from the path's steepest slope of the energy against the polarisation, with the whole crystal turning over at once. Real crystals switch at far lower fields, by moving the walls between domains, if they don't break down first.", "The path has a gap at every point that was calculated.", "With a U this crystal's electrons have several states, which weren't searched again in the reference. That could therefore lie lower, so its energy, the well's depth and the field aren't given as values. Where a reference slides back into the crystal, it is relaxed again from a symmetric filling of the orbitals, which can leave it tens of meV per atom too high.", "The remaining notes are on the crystal's structure and ground state.", "The crystal's relaxation began in space group Ima2 with 18 atoms in the primitive cell, and didn't keep that symmetry."]}, "run_times": {"this_property": ["r²SCAN+U relaxation, 3 runs (36 atoms, spin-polarised): from 23 s (3×3×3 k-mesh, 8 steps) to 45 s (90 k-points, 2 steps) on 16 vCPUs (AMD EPYC), summing to 92 s.", "r²SCAN+U single point with band energies, 3 runs (36 atoms, 90 k-points, spin-polarised): from 31 s (bands at 15 k-points) to 53 s (bands at 69 k-points) on 16 vCPUs (AMD EPYC), summing to 2.1 min.", "r²SCAN+U single point with Berry-phase polarisation, 12 runs (36 atoms, 4×4×4 k-mesh, spin-polarised): 26 to 74 s each on 16 vCPUs, summing to 7.5 min.", "Together these used 3.0 vCPU-hours."]}}